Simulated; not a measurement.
{"formula": "CaLa2Mg5", "space_group": "I4/mmm", "property": "electric field gradients and quadrupole couplings", "method": {"name": "r²SCAN", "program": "our DFT code", "known_error": "These runs use our DFT code's usual PAW data, as the ground state did."}, "notes": ["The gradients are for atoms at rest. Vzz is the tensor's principal value of largest size. A coupling is the size of eQVzz/h, for the isotope's tabulated quadrupole moment Q (Stone, IAEA, INDC(NDS)-0833, 2021). A site's number counts its element's sites in the structure's order.", "The gradients are those of the magnetic state, whose order, uneven filling of the orbitals or slight distortion can give a site a gradient or an asymmetry that the structure's symmetry forbids. Where it makes a site's atoms differ, the largest is given. An NQR line leaves out the hyperfine field of that order, which would split it."], "caution": "Some of these results are doubtful; see the notes after them.", "structure": {"cell": {"a": 5.189, "c": 17.169}, "sites": [["Ca", "2a", 0, 0, 0], ["La", "4e", 0, 0, 0.2609], ["Mg", "2b", 0, 0, 0.5], ["Mg", "8g", 0, 0.5, 0.1133]], "relaxed_in": "r²SCAN", "starting_structure": "a calculated one from the Alexandria database"}, "values": {"sites": {"Ca": {"Vzz_1e21_V_per_m2": 0.29, "asymmetry": 0.0, "isotope": "43Ca", "quadrupole_coupling_size_MHz": 0.29, "highest_NQR_line_MHz": 0.062}, "La": {"Vzz_1e21_V_per_m2": -9.12, "asymmetry": 0.0, "Vzz_axis": "along c", "isotope": "139La", "quadrupole_coupling_size_MHz": 45.4, "highest_NQR_line_MHz": 9.74}, "Mg1": {"Vzz_1e21_V_per_m2": -0.04}, "Mg2": {"Vzz_1e21_V_per_m2": -0.52, "asymmetry": 0.02, "isotope": "25Mg", "quadrupole_coupling_size_MHz": 2.52, "highest_NQR_line_MHz": 0.756}}}, "ground_state": {"method": "r²SCAN", "program": "our DFT code", "energy_above_hull_meV_per_atom": 63, "magnetic_order": "ferromagnetic", "kind_of_order_is_decided_in_this_method": false}, "repeats": [{"of": "a calculation of field gradients", "report": ["Electric field gradients at La, by VASP in r²SCAN, for the crystal at rest. Vzz is the tensor's principal value of largest size, in 10²¹ V/m², and η its asymmetry. C_Q is the size of eQVzz/h, for ¹³⁹La, which has spin 7/2 and Q = +206 mb. Every atom is held where it was in our DFT code's calculation of the field gradients.", "La: Vzz = −9.36 along c and η = 0, so ¹³⁹La has C_Q = 46.6 MHz and its highest NQR line at 9.99 MHz.", "Vzz at other sites: Ca +0.27, Mg1 −0.04, Mg2 −0.56.", "The run for the nuclei lost most of the crystal's weak moments, so its values aren't those of the magnetic state.", "In our tests in r²SCAN, gradients of over 10²¹ V/m² differed between the two codes by 2.5% in the median, and by 14% or more at one site in ten.", "The second code's run lost most of the crystal's weak moments. The number of sites follows from the structure, which the repeat holds, so it isn't checked."]}], "notes_on_the_results": {"notes": ["At Ca, Mg1 and Mg2, a coarser mesh of k-points may change the gradient by up to a quarter, or by 0.04 × 10²¹ V/m² where it is small.", "At Mg1 the asymmetry comes out as 0.00, and 25Mg's coupling and highest NQR line as 0.188 and 0.056 MHz. Only Vzz is given as a value, and it shows only that the gradient is near zero, since in a metal so small a one may be mostly the k-mesh's noise.", "The remaining notes are on the crystal's structure and ground state.", "The magnetic order is undecided, since the lowest states are too close to rank with confidence. DFT often gives a metal weak moments that the real one lacks, so this one's may not be real."]}, "run_times": {"this_property": ["Our DFT code, r²SCAN single point with electric field gradients (8 atoms, 1,728 k-points, spin-polarised): 4.1 min on 4 vCPUs (Intel Xeon).", "Our DFT code, r²SCAN single point with electric field gradients on a coarser k-mesh as a check (8 atoms, 800 k-points, spin-polarised): 1.8 min on 4 vCPUs (Intel Xeon).", "Together these used 24 vCPU-minutes."]}}